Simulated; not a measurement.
{"formula": "Na5CuAs2", "space_group": "P6_3/mmc", "property": "refractive index and optical absorption", "method": {"name": "r²SCAN by independent particles, moved to HSE06's gap, without excitons, local fields, phonons or spin–orbit coupling", "program": "dft", "known_error": "In our tests on 54 crystals with direct gaps over 1.2 eV, it missed the refractive index measured below the gap by 3% on average, while Abbe numbers were about a quarter too high, and absorption near the edge was often only half the measured."}, "notes": ["The onsets share the error of HSE06's gap. In our tests on 80 compounds of Cu or Ag, HSE06 missed the measured gap by 0.35 eV on average, and was usually too narrow."], "caution": "Some of these results are doubtful; see the notes after them.", "values": {"refractive_index_at_long_wavelengths": 2.63, "electronic_permittivity": 6.89, "refractive_index_at_589_nm": 3.37, "refractive_index_at_589_nm_by_polarisation": {"across c": 2.82, "along c": 4.27}, "birefringence_at_long_wavelengths": 0.509, "birefringence_at_589_nm": 1.446, "abbe_number": null, "onset_of_direct_absorption_at_1_per_μm_eV": 1.59, "onset_above_band_gap_eV": 0.66, "onset_of_direct_absorption_at_10_per_μm_eV": 2.19, "direct_absorption_at_589_nm_per_μm": 7.9, "efficiency_of_an_ideal_solar_cell_0.5_μm_thick_by_direct_absorption_percent": 17.3}, "structure": {"cell": {"a": 5.051, "c": 17.265}, "sites": [["Na", "2c", "1/3", "2/3", 0.25], ["Na", "4e", 0, 0, 0.1413], ["Na", "4f", "1/3", "2/3", 0.0518], ["Cu", "2d", "1/3", "2/3", 0.75], ["As", "4f", "1/3", "2/3", 0.6186]], "relaxed_in": "r²SCAN", "starting_structure": "a calculated one, made by putting other elements into a structure from the Materials Project or the Crystallography Open Database and relaxing it with the learned potential PET-OMat"}, "ground_state": {"method": "r²SCAN", "program": "dft", "energy_above_hull_meV_per_atom": 19, "magnetic_order": "none"}, "notes_on_the_results": {"notes": ["Every transition is moved up by 0.18 eV, which makes the least direct gap 0.93 eV, as in HSE06. That is also its band gap.", "The transition across r²SCAN's least direct gap, at Γ, is forbidden or nearly so: its Kane energy 2|p|²/m is under 0.01 eV. The first transition at that point whose mean Kane energy is 1 eV or more lies 0.87 eV higher.", "Direct absorption that is under 1 per μm, but can still matter in a thick piece, begins at the least direct gap of 0.93 eV.", "Some polarisation reaches 1 per μm at 1.51 eV, and at 1.72 eV all of them do, a spread of 0.21 eV. By axis, it is first reached at 1.51 eV across c and 1.72 eV along c.", "Up to 8 eV, the mean ε₂, smoothed by 0.1 eV, has peaks of 9.7 at 3.0 eV, 13 at 3.8 eV and 7.3 at 4.6 eV.", "Light of 589 nm lies above the direct gap, so the index there is the real part of a complex one, which we haven't tested and which can change fast with the wavelength. The mean index rises by 0.0672 from 656 to 486 nm, for an Abbe number of 35.3, which doesn't count, since the crystal absorbs at or near those wavelengths.", "Sunlight (AM1.5G) offers 51.8 mA/cm² above the band gap of 0.93 eV, of which a film 500 nm thick on a mirror, with no reflection at its front, absorbs 29.9. With only the radiative loss of a perfect absorber with that gap, a film's efficiency would be 17.3%.", "Spin–orbit coupling, which is left out, narrows the band gap by 0.08 eV, and may move the onsets by as much.", "The remaining notes are on the crystal's structure and ground state.", "At its size, the gap in r²SCAN is typically 20 to 40% too narrow, by our tests, and can be under half the real one."]}, "run_times": {"this_property": ["HSE06 single point with band energies (16 atoms, 54 k-points, bands at 2 k-points): 42 s on 16 vCPUs (Intel Xeon).", "r²SCAN single point with independent-particle optics (16 atoms, 98 k-points, 165 bands, k·p interpolation between the k-points): 97 s on 4 vCPUs (Intel Xeon).", "r²SCAN single point with independent-particle optics (16 atoms, 98 k-points, 1 k-point for the optics, 24 empty bands): 25 s on 4 vCPUs (Intel Xeon).", "Together these used 19 vCPU-minutes."]}}